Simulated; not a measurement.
{"formula": "Sr2YInS5", "space_group": "Cmc2_1", "property": "surface energy and band edges", "of": {"face": "(1 0 0)", "termination": "Sr2YInS5, with Sr2YInS5 at 2.02 Å beneath it as cut"}, "method": {"name": "r²SCAN on a slab, with HSE06 for the band edges that are marked so", "program": "dft", "known_error": "In our tests on ten faces, ionisation energies were on average 0.4 eV off in HSE06 and 0.8 in r²SCAN, and up to 1.1 and 1.7 too low (MgO), and seven faces' affinities 0.3 and 0.4 eV off on average, and up to 0.9 and 1.2; the surface energy is untested."}, "notes": ["The band edges are the crystal's own, and leave out the face's states in the gap.", "The cut breaks 11.0 Sr–S (3.04 to 3.32 Å), 3.7 Y–S (2.73 to 2.76 Å) and 1.8 In–S (2.47 Å) bonds per nm², for the two new faces together.", "The slab is bare and stoichiometric. A learned potential (PET-OMat) chose its cut and starting positions, from which r²SCAN relaxed it, with its middle held. A reconstruction may have been missed.", "The remaining notes are on the crystal's structure and ground state.", "The gap in r²SCAN is typically 20 to 30% too narrow, by our tests."], "structure": {"cell": {"a": 4.039, "b": 17.176, "c": 12.698}, "sites": [["Sr", "4a", 0, 0.1121, 0], ["Sr", "4a", 0, 0.1388, 0.3823], ["Y", "4a", 0, 0.2134, 0.6734], ["In", "4a", 0, 0.4722, 0.2364], ["S", "4a", 0, 0.052, 0.6291], ["S", "4a", 0, 0.2846, 0.0284], ["S", "4a", 0, 0.3162, 0.3161], ["S", "4a", 0, 0.3691, 0.6879], ["S", "4a", 0, 0.4918, 0.9191]], "relaxed_in": "r²SCAN", "starting_structure": "a calculated one from the Alexandria database", "slab": {"atoms": 162, "thickness_A": 18.2, "surface_cell": {"a": 12.7, "b": 17.18, "gamma": 90.0}}}, "values": {"surface_energy_J_per_m2": 0.96, "ionisation_energy_eV": 5.33, "electron_affinity_eV": 3.02, "ionisation_energy_hse06_eV": 5.66, "electron_affinity_hse06_eV": 2.83, "gap_at_face_eV": 1.76, "filled_surface_states_above_valence_top_eV": 0.37, "empty_surface_states_below_conduction_bottom_eV": 0.18, "tensile_surface_stress_averaged_over_directions_N_per_m": -0.2, "outer_atoms_move_out_from_slab_middle_A": {"S": {"least": -0.14, "greatest": 0.31}, "Sr": -0.26, "Y": -0.34, "In": -0.16}}, "ground_state": {"method": "r²SCAN", "program": "dft", "energy_above_hull_meV_per_atom": 14, "magnetic_order": "none"}, "notes_on_the_results": {"notes": ["Another cut of this face gives 0.86 J/m²."]}, "run_times": {"this_property": ["The learned potential PET-OMat, first guess at the structure, which DFT may not use (18 atoms): 9 s on 4 vCPUs (Intel Xeon).", "The learned potential PET-OMat, screening and relaxations of candidate slabs, 5 runs (at most 128 atoms): from 36 s (1 face) to 5.8 min (14 faces) on 16 vCPUs, summing to 12 min.", "r²SCAN relaxation in a fixed cell, 6 runs (cell with vacuum): from 29 s (36 atoms, 8 k-points, 7 steps) to 2.2 min (162 atoms, 2 k-points, 6 steps) on 16 vCPUs (AMD EPYC), summing to 6.8 min.", "r²SCAN single point, 7 runs: from 18 s (18 atoms, 48 k-points) to 64 s (36 atoms, 10 k-points, cell with vacuum) on 4 vCPUs (AMD EPYC), summing to 3.3 min.", "r²SCAN single point, 21 runs: from 16 s (108 atoms, 1 k-point, cell with vacuum) to 6.2 min (90 atoms, 42 k-points, cell with vacuum) on 16 vCPUs (AMD EPYC), summing to 37 min.", "r²SCAN single point (180 atoms, 21 k-points, cell with vacuum): 13 min on 32 vCPUs (Intel Xeon).", "r²SCAN single point with band energies, 3 runs (cell with vacuum): from 66 s (54 atoms, 10 k-points, bands at 21 k-points) to 9.4 min (162 atoms, 4 k-points, bands at 12 k-points) on 16 vCPUs (AMD EPYC), summing to 17 min.", "r²SCAN single point with band energies, 2 runs (18 atoms, bands at 1 k-point): 16 s (20 k-points) and 19 s (24 k-points) on 4 vCPUs (AMD EPYC).", "HSE06 single point, 4 runs: from 21 s (18 atoms, 24 k-points) to 92 s (108 atoms, 1 k-point, cell with vacuum) on 16 vCPUs (AMD EPYC), summing to 3.8 min.", "Together these used 28 vCPU-hours.", "These runs were for 8 cuts of its faces together."]}}